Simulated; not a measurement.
{"formula": "YbVO4", "space_group": "I4_1/amd", "property": "a calculation that gave no result", "of": "the optical frequencies, with the atoms that move in each", "method": {"name": "lattice dynamics at Γ, starting from the crystal as relaxed in rVV10", "program": "VASP 6.6.1", "in_general": "The harmonic frequencies at the zone centre of the primitive cell are calculated in the ground state's own method and magnetic order, for a metal or an insulator. They leave out the longitudinal shift, anharmonicity and the rest of the zone, so they can't show that a crystal is stable. Against 15 or more crystals' measurements, r²SCAN's and HSE06's highest frequency was typically 2 or 3% off, more if soft. Our DFT code gives the force constants, or VASP the forces on displaced atoms, from which our own scripts take them. The scripts impose the crystal's symmetry and the acoustic sum rule, and find the modes."}, "notes": ["Its times may leave out other runs that it had begun."], "structure": {"origin_choice": 2, "cell": {"a": 7.122, "c": 6.318}, "sites": [["Yb", "4a", 0, 0.75, 0.125], ["V", "4b", 0, 0.25, 0.375], ["O", "16h", 0, 0.0629, 0.2009]], "relaxed_in": "rVV10", "starting_structure": "a calculated one from the Materials Project"}, "notes_on_the_results": {"notes": ["It was stopped before it finished."]}, "run_times": {"this_calculation": ["VASP, rVV10 forces in one displaced cell for Γ phonons, 2 runs (12 atoms, 576 k-points, spin-polarised): 37 min to 3.0 h each on 16 vCPUs (Intel Xeon).", "VASP, rVV10 forces in one displaced cell for Γ phonons, unfinished (12 atoms, 576 k-points, spin-polarised): 4.0 h on 16 vCPUs (Intel Xeon).", "Together these used 122 vCPU-hours."]}}